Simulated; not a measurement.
{"formula": "Sr2Fe2OS2F2", "space_group": "I4/mmm", "property": "infrared spectrum", "method": {"name": "r²SCAN, from the harmonic vibrations at Γ and the Born charges, with those charges from Berry phases, and with the electronic permittivity in HSE06", "program": "dft", "known_error": "In our tests of r²SCAN on 200 measured infrared and Raman lines of 41 crystals, half of the frequencies were within 1.6% and nine in ten within 7%, soft ones worst, but no intensity was compared with a measurement; none of those tests was on a magnet."}, "notes": ["In our tests HSE06's electronic permittivity was 5% below the measured one in MnO, and 7 to 25% below PBEsol+U's in four oxides.", "By symmetry, the optical modes are 2A1g + B1g + 3Eg, seen in Raman spectra alone; 4A2u + 5Eu, seen in infrared spectra alone; and B2u, seen in neither.", "Only a few kinds of bond are examined in naming a mode's motion, so it may also stretch others.", "The magnetic order has less symmetry than the atoms, and the modes are averaged over its domains, so any splitting that it causes is left out.", "The lines are at their harmonic, transverse frequencies. Stability away from Γ wasn't calculated. Intensities are areas, averaged over directions and for a mole of the formula as it's written. A relative one has the largest as 100, and is null where symmetry forbids the line. Brackets give the direction of the field that is absorbed. Only the main shares of the kinetic energy are given.", "The remaining notes are on the crystal's structure and ground state.", "r²SCAN can choose the wrong magnetic order, or give one to a crystal that really has none."], "caution": "The crystal's structure or ground state is in some doubt; see the notes after the results.", "structure": {"cell": {"a": 4.013, "c": 18.081}, "sites": [["Sr", "4e", 0, 0, 0.1708], ["Fe", "4c", 0, 0.5, 0], ["O", "2a", 0, 0, 0], ["S", "4e", 0, 0, 0.4071], ["F", "4d", 0, 0.5, 0.25]], "relaxed_in": "r²SCAN", "starting_structure": "a measured one from the Crystallography Open Database"}, "values": {"infrared_active_lines": 9, "strongest_line_cm-1": 474, "its_intensity_km_per_mol": 1377, "total_intensity_km_per_mol": 4222, "highest_polar_longitudinal_frequency_cm-1": 544, "lines": [{"frequency_cm-1": 78, "symmetry": "Eu (⊥ c)", "relative_intensity": 0, "raman_active": false, "kinetic_energy": "Fe 55%, Sr 34%"}, {"frequency_cm-1": 88, "symmetry": "B2u", "relative_intensity": null, "raman_active": false, "kinetic_energy": "Fe 100%"}, {"frequency_cm-1": 92, "symmetry": "A2u (∥ c)", "relative_intensity": 10, "raman_active": false, "kinetic_energy": "Sr 45%, Fe 25%, O 19%"}, {"frequency_cm-1": 111, "symmetry": "Eg", "relative_intensity": null, "raman_active": true, "kinetic_energy": "Sr 93%"}, {"frequency_cm-1": 146, "symmetry": "Eu (⊥ c)", "relative_intensity": 65, "raman_active": false, "kinetic_energy": "Fe 66%, S 22%"}, {"frequency_cm-1": 176, "symmetry": "A1g", "relative_intensity": null, "raman_active": true, "kinetic_energy": "Sr 94%"}, {"frequency_cm-1": 185, "symmetry": "Eg", "relative_intensity": null, "raman_active": true, "kinetic_energy": "S 95%"}, {"frequency_cm-1": 203, "symmetry": "Eu (⊥ c)", "relative_intensity": 43, "raman_active": false, "kinetic_energy": "S 57%, Fe 40%"}, {"frequency_cm-1": 203, "symmetry": "A2u (∥ c)", "relative_intensity": 37, "raman_active": false, "kinetic_energy": "S 42%, Fe 35%, F 21%"}, {"frequency_cm-1": 238, "symmetry": "Eu (⊥ c)", "relative_intensity": 34, "raman_active": false, "kinetic_energy": "F 83%, Sr 16%"}, {"frequency_cm-1": 239, "symmetry": "B1g", "relative_intensity": null, "raman_active": true, "kinetic_energy": "F 100%"}, {"frequency_cm-1": 257, "symmetry": "A2u (∥ c)", "relative_intensity": 2, "raman_active": false, "kinetic_energy": "O 68%, S 20%"}, {"frequency_cm-1": 280, "symmetry": "A1g", "relative_intensity": null, "raman_active": true, "kinetic_energy": "S 94%"}, {"frequency_cm-1": 313, "symmetry": "Eg", "relative_intensity": null, "raman_active": true, "kinetic_energy": "F 97%"}, {"frequency_cm-1": 335, "symmetry": "A2u (∥ c)", "relative_intensity": 15, "raman_active": false, "kinetic_energy": "F 63%"}, {"frequency_cm-1": 474, "symmetry": "Eu (⊥ c)", "relative_intensity": 100, "raman_active": false, "kinetic_energy": "O 85%", "motion": "stretches Fe–O"}]}, "ground_state": {"method": "r²SCAN", "program": "dft", "energy_above_hull_meV_per_atom": 23, "magnetic_order": "antiferromagnetic"}, "notes_on_the_results": {"notes": ["The Born charges, as means over directions and each element's atoms, are 2.77 for Sr, 2.10 for Fe, −2.69 for O, −1.94 for S and −1.58 for F. A line's dipole needn't follow from the mean Born charges, since their principal values run from 0.83 to 3.03 for Fe, from −3.60 to −0.89 for O, from −2.20 to −1.42 for S and from −2.14 to −1.31 for F.", "The remaining notes are on the crystal's structure and ground state.", "Without a U, the gap in r²SCAN of a compound with moments on an open d shell can be several times too narrow."]}, "run_times": {"this_property": ["r²SCAN finite-difference Γ-point phonons with their ground state (36 atoms, 75 k-points, spin-polarised): 2.4 h on 16 vCPUs (AMD EPYC).", "r²SCAN single point with Berry-phase polarisation, 35 runs (36 atoms, 100 k-points, spin-polarised): 5.2 to 15 min each on 16 vCPUs (AMD EPYC), summing to 6.6 h.", "HSE06 single point (36 atoms, 18 k-points, spin-polarised): 89 s on 16 vCPUs (AMD EPYC).", "HSE06 DFPT permittivity and Born charges with their ground state (36 atoms, 18 k-points, spin-polarised): 47 min on 32 vCPUs (AMD EPYC).", "Together these used 169 vCPU-hours."]}}